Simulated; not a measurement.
{"formula": "C42H24N4", "space_group": "P-1", "property": "orbital make-up of the electronic states", "method": {"name": "r²SCAN+rVV10, with Löwdin's projections of the states", "program": "our DFT code", "known_error": "In our tests on 61 crystals, our DFT code and VASP agreed within 0.05 eV on a centre and 1 point on a share nine times in ten, but another choice of orbitals often changes a share by 10 to 60% of itself, and typically moves a centre by 0.1 eV, or by 0.3 for an early metal's d and 0.7 for a metal's p."}, "notes": ["Our DFT code projects the states on free atoms' orbitals, made orthogonal by Löwdin's method, and our own script averages over energy, so counts and shares are approximate.", "A shell's centre is the mean energy of the middle 80% of its filled states, over all its element's atoms, and its marks are the means around their 10% and 90% points. Its count includes its share of the bonds, so a formally empty shell has one too.", "Energies are from the valence-band top, and states are counted down to −12 eV. A shell may have gaps between its marks, so its centre is a mean and needn't be a level. Weight in a distant band can pull a mark far out, and the centre too.", "The shares of the highest filled and the lowest empty state are means over any states that are degenerate with them. Those within 0.3 eV can differ, since a flatter band nearby can outweigh that state.", "The rest of the states lies in shells that aren't named, such as most elements' outer s, or in no orbital, as between the atoms."], "caution": "Some of these results are doubtful; see the notes after them.", "structure": {"cell": {"a": 6.938, "b": 10.853, "c": 11.058, "alpha": 57.24, "beta": 88.97, "gamma": 87.55}, "sites": [["C", "2i", 0.0077, 0.0445, 0.3531], ["C", "2i", 0.0172, 0.0893, 0.2058], ["C", "2i", 0.055, 0.77, 0.9017], ["C", "2i", 0.0734, 0.8566, 0.6109], ["C", "2i", 0.0806, 0.9019, 0.461], ["C", "2i", 0.1001, -0.0069, 0.169], ["C", "2i", 0.1344, 0.6755, 0.8657], ["C", "2i", 0.1442, 0.7189, 0.7219], ["C", "2i", 0.158, 0.8101, 0.4187], ["C", "2i", 0.1676, 0.8548, 0.2746], ["C", "2i", 0.2231, 0.4552, 0.3855], ["C", "2i", 0.2535, 0.428, 0.5204], ["C", "2i", 0.3662, 0.5205, 0.2788], ["C", "2i", 0.4077, 0.009, 0.8305], ["C", "2i", 0.4257, 0.1, 0.5336], ["C", "2i", 0.4315, 0.1411, 0.3937], ["C", "2i", 0.4281, 0.4659, 0.5544], ["C", "2i", 0.4412, 0.2257, 0.101], ["C", "2i", 0.4636, 0.4402, 0.6919], ["C", "2i", 0.487, 0.9146, 0.79], ["C", "2i", 0.4936, 0.9571, 0.6456], ["H", "2i", 0.0452, 0.7377, 1.0132], ["H", "2i", 0.1124, 0.0306, 0.0563], ["H", "2i", 0.0894, 0.4247, 0.3608], ["H", "2i", 0.145, 0.3756, 0.6034], ["H", "2i", 0.1922, 0.5677, 0.9471], ["H", "2i", 0.2147, 0.7015, 0.4984], ["H", "2i", 0.211, 0.6426, 0.6979], ["H", "2i", 0.2326, 0.7811, 0.2464], ["H", "2i", 0.3428, 0.54, 0.1729], ["H", "2i", 0.3682, 0.176, 0.5614], ["H", "2i", 0.3558, 0.3871, 0.775], ["H", "2i", 0.3788, 0.2498, 0.3102], ["N", "2i", 0.3392, 0.0891, 0.8595], ["N", "2i", 0.3777, 0.3418, 0.0173]], "relaxed_in": "r²SCAN+rVV10", "starting_structure": "a measured one from the Crystallography Open Database"}, "values": {"filled_shells": {"C 2p": {"electrons_per_atom": 2.8, "centre_eV": -5.37, "lower_mark_eV": -10.1, "upper_mark_eV": -1.8}, "H 1s": {"electrons_per_atom": 0.7, "centre_eV": -6.31, "lower_mark_eV": -10.1, "upper_mark_eV": -3.6}, "N 2p": {"electrons_per_atom": 3.5, "centre_eV": -4.0, "lower_mark_eV": -5.1, "upper_mark_eV": -2.5}}, "shares_within_0.3_eV_of_the_valence_band_top_percent": {"C 2p": 94, "N 2p": 5, "the rest": 1}, "shares_within_0.3_eV_of_the_conduction_band_bottom_percent": {"C 2p": 77, "N 2p": 22, "the rest": 1}, "shares_of_the_highest_filled_state_percent": {"C 2p": 99, "the rest": 1}, "shares_of_the_lowest_empty_state_percent": {"C 2p": 73, "N 2p": 25, "the rest": 1}}, "ground_state": {"method": "r²SCAN+rVV10", "program": "our DFT code", "energy_above_hull_meV_per_atom": 234, "magnetic_order": "none"}, "notes_on_the_results": {"notes": ["What a shell has below the lowest energy that is counted, as in the 2s bands of N, O and F, is left out, so its count can be short. That limit may run through a band here, so the marks and centres of C 2p and H 1s may depend on it.", "The remaining notes are on the crystal's structure and ground state.", "In our tests on crystals of molecules, so narrow a gap in r²SCAN+rVV10 was typically 25 to 40% narrower than HSE06's, which may itself be too narrow."]}, "run_times": {"this_property": ["Our DFT code, r²SCAN+rVV10 single point with density of states (70 atoms, 60 k-points, 288-point k-mesh for the density of states): 2.1 min on 16 vCPUs (AMD EPYC)."]}}